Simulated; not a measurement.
{"formula": "Y2MoO6", "space_group": "P4_2/mnm", "property": "elastic stiffness", "method": {"name": "r²SCAN, from the stresses under strains of about 1% with the atoms relaxed, at 0 K", "program": "dft", "known_error": "In our tests of r²SCAN on semiconductors and insulators without moments, the bulk modulus was typically 6% from the measured one (167 crystals), and the shear modulus 4%, mostly too high (57)."}, "notes": ["The constants are the independent ones, in Voigt's notation, with x along a and y in the plane of a and b.", "The first three moduli are a polycrystal's, as Hill's means of Reuss's and Voigt's bounds, and they give the sound speeds and the Debye temperature. The hydrostatic bulk modulus is a single crystal's, in the limit of zero pressure. The minimum conductivity is Cahill's estimate of what vibrations alone would carry in the same solid fully disordered, at high temperature, and isn't the crystal's.", "An elastically stable crystal can still have unstable vibrations.", "The remaining notes are on the crystal's structure and ground state.", "The gap in r²SCAN is typically 20 to 30% too narrow, by our tests."], "caution": "Some of these results are doubtful; see the notes after them.", "structure": {"cell": {"a": 4.953, "c": 9.892}, "sites": [["Y", "4e", 0, 0, 0.3319], ["Mo", "2a", 0, 0, 0], ["O", "4f", 0.2741, 0.2741, 0], ["O", "8j", 0.3159, 0.3159, 0.3553]], "relaxed_in": "r²SCAN", "starting_structure": "a calculated one from the Alexandria database"}, "values": {"bulk_modulus_GPa": 172, "shear_modulus_GPa": 69.5, "young_modulus_GPa": 184, "poisson_ratio": 0.32, "elastically_stable": true, "elastic_constants_GPa": {"C11": 212, "C12": 154, "C13": 117, "C33": 369, "C44": 57.6, "C66": 152}, "density_g_per_cm3": 5.06, "hydrostatic_bulk_modulus_GPa": 169, "bulk_modulus_bounds_GPa": [169, 174], "shear_modulus_bounds_GPa": [58.6, 80.4], "universal_anisotropy_index": 1.9, "bulk_over_shear_modulus": 2.47, "young_moduli_along_x_y_z_GPa": [97.2, 97.2, 294], "linear_compressibilities_along_x_y_z_per_TPa": [2.34, 2.34, 1.23], "longitudinal_sound_speed_km_per_s": 7.23, "transverse_sound_speed_km_per_s": 3.71, "mean_sound_speed_km_per_s": 4.15, "debye_temperature_K": 519, "minimum_lattice_thermal_conductivity_W_per_m_K": 1.4}, "ground_state": {"method": "r²SCAN", "program": "dft", "energy_above_hull_meV_per_atom": 127, "magnetic_order": "none"}, "notes_on_the_results": {"notes": ["The crystal is so anisotropic that its polycrystal's shear modulus, and what follows from that, is only a rough guide.", "The remaining notes are on the crystal's structure and ground state.", "The crystal lies 127 meV per atom above another structure of this formula, a measured one (COD 1533443) in space group C2/c."]}, "run_times": {"this_property": ["r²SCAN relaxation in a fixed cell for the elastic constants, 4 runs (18 atoms, 72 k-points): from 11 s to 18 s (both of those: 5 steps) on 16 vCPUs (AMD EPYC), summing to 58 s.", "r²SCAN relaxation in a fixed cell for the elastic constants (18 atoms, 72 k-points, 1 step): 13 s on 4 vCPUs (AMD EPYC).", "Together these used 16 vCPU-minutes."]}}